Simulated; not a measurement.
{"title": "Diffusion of Mg through RhSi, by Si vacancies", "series": ["Guests in RhSi, on the Si site", "Mg in silicides, on a non-metal's site"], "method": "Plane-wave PAW DFT in our DFT code, in a neutral periodic cell of the ideal crystal, of fixed size, at 0 K, with no zero-point energy or spin–orbit coupling. The learned potential PET-OMat-S 1.0 proposed starting structures, and gives none of the values. r²SCAN relaxed them with quicker settings: a 2×2×2 k-mesh, a smearing of 0.2 eV, coarser grids, larger cores for a host's late metals, and plane waves that fade out around 390 eV. r²SCAN's energies are single points at those structures, on a 6×6×5 mesh (interpolated from a coarser one) with that cutoff at 450 eV and a search for lower electronic and magnetic states, and are extrapolated from a smearing of 0.1 eV to none. PBEsol, RPBE and optB86b-vdW gave single points on the coarse mesh, with spin only where r²SCAN has moments and with those structures stretched to each one's own lattice, and take r²SCAN's correction for the mesh.", "search": "The potential found 22 forms and tried 84 paths between them. r²SCAN then made 16 relaxations, screened the saddles that could matter by single points, and made 6 climbing-image elastic bands, from bent starts. No saddle's vibrations were calculated. The search allows one vacancy, within 4.9 Å of the guest, and at most one host atom on a wrong site, so it leaves out clusters of vacancies. This is diffusion through the perfect lattice, while in a real film grain boundaries are often much faster.", "definitions": "The migration barrier is the highest saddle of the lowest path found on which the guest can travel without end, over the defect's lowest form. The pair has to travel as a whole, so the vacancy must also get round the guest, or leave it and come back. A binding energy is positive where the two attract. The activation energies are the highest saddle over the lone guest on its site, with and without the cost of making the vacancy, and hold at low temperature while few guests are paired. But where a vacancy costs less than the binding energy, most guests on these sites are paired in equilibrium, so the one with equilibrium vacancies counts from the pair, and equals the migration barrier. Clusters aren't allowed for. A guest that prefers another sort of site has to pay that difference too. A removed host atom goes to a reservoir at either of two limits. Each is where the host meets that pure element (face-centred cubic Rh; diamond-cubic Si) or, if that comes first, where the other element's vacancies cost nothing. Each method has its own limits, which are named as in r²SCAN. These are outer bounds, which ignore antisites, the host's other compounds and any that the guest would form. A relaxation volume is by how much the defect would swell the crystal at a fixed shape (which the bulk modulus also assumes), and directions are on the conventional cell's three axes.", "known_errors": "Against measurements, the main method's activation energies with equilibrium vacancies, taken at a pure element's chemical potential or midway between the two and not at these records' narrower limits, were 51% off on average (2.25 eV, and at worst 101% too high, for Mo in MoSi₂) for 10 cases in TiC, ZrC, NbC, NiAl, MoSi₂, TiSi₂, CoSi₂ and TiN, and 9 were too high. That misses our mark for the values. The other functionals erred alike. The cell's size and the search's limits explain a part. The rest, which wasn't tested, is probably that real samples are off stoichiometry, and diffuse by clusters of defects or along boundaries. So diffusion in a real film may be many decades faster. The barrier wasn't checked apart from the other terms. In tests, a final mesh 1.6 times as dense moved 9 barriers by 0.01 eV on average (0.4% of their size, and 0.03 eV at most), and 21 vacancies' formation energies by 0.03 eV on average (1.4% of their size, and 0.13 eV at most). Cells of twice the size moved 14 barriers by 0.09 eV on average (3.0% of their size, and 0.39 eV at most), and 12 vacancies' formation energies by 0.07 eV on average (2.3% of their size, and 0.29 eV at most). VASP in our DFT code's place moved 7 barriers by 0.01 eV on average (0.3% of their size, and 0.02 eV at most), and 4 vacancies' formation energies by 0.01 eV on average (0.3% of their size, and 0.02 eV at most). The search can miss a lower path or form. Of 53 routes that a test searched again, twice as hard and with other potentials, 4 ended with a saddle or a resting form over 0.1 eV lower, and 2 with one that much higher, by up to 23% of the barrier. Binding energies are less sure in proportion. The denser mesh moved 7 of them by 0.03 eV on average (9% of their size, and 0.06 eV at most), and the larger cells moved 10 by 0.04 eV (10%, and 0.14 eV at most).", "host": {"name": "RhSi", "structure": "MnP type", "space_group": "Pnma (62)", "r²SCAN lattice constants, Å": [5.545, 3.092, 6.376], "r²SCAN bulk modulus, GPa": 218, "supercell": "96 sites, at least 11.26 Å from their images", "formation energy, eV per atom": {"r²SCAN": -0.85, "PBEsol": -0.88, "RPBE": -0.79, "optB86b-vdW": -0.78}, "r²SCAN mean Bader charges, e": {"Rh": -0.81, "Si": 0.81}, "r²SCAN chemical potentials, in eV from the pure elements'": {"Rh-rich": {"Rh": 0.0, "Si": -1.69}, "Si-rich": {"Rh": -1.69, "Si": 0.0}}}, "values": {"migration barrier, eV": {"r²SCAN": 1.04, "PBEsol": 1.02, "RPBE": 0.98, "optB86b-vdW": 0.98}, "vacancy's formation energy, eV": {"against pure Si": {"r²SCAN": 3.07, "PBEsol": 3.29, "RPBE": 2.79, "optB86b-vdW": 3.06}, "Rh-rich": {"r²SCAN": 1.38, "PBEsol": 1.52, "RPBE": 1.21, "optB86b-vdW": 1.49}, "Si-rich": {"r²SCAN": 3.07, "PBEsol": 3.29, "RPBE": 2.79, "optB86b-vdW": 3.06}}, "activation energy with equilibrium vacancies, eV": {"Rh-rich": {"r²SCAN": 2.14, "PBEsol": 2.32, "RPBE": 1.93, "optB86b-vdW": 2.24}, "Si-rich": {"r²SCAN": 3.83, "PBEsol": 4.09, "RPBE": 3.51, "optB86b-vdW": 3.81}}, "binding energy of the lowest pair, eV": {"r²SCAN": 0.28, "PBEsol": 0.22, "RPBE": 0.26, "optB86b-vdW": 0.23}, "activation energy at a fixed concentration of vacancies, eV": {"r²SCAN": 0.76, "PBEsol": 0.8, "RPBE": 0.72, "optB86b-vdW": 0.75}, "r²SCAN binding energy of a pair 4.83 Å apart, partly with the quicker settings, eV": 0.06, "the path's highest hop that moves the guest": {"in which": "the guest moves 2.2 Å", "its top over the lowest pair, eV": {"r²SCAN": 0.45, "PBEsol": 0.44, "RPBE": 0.4, "optB86b-vdW": 0.43}}, "directions": "That barrier is for travel along [0 1 0] or any equivalent. A vacancy that goes further than 4.9 Å from the guest wasn't tried, and might open more directions at that barrier.", "migration barrier in all three dimensions (an upper bound), eV": {"r²SCAN": 1.91, "PBEsol": 2.01, "RPBE": 1.81, "optB86b-vdW": 1.86}, "agreement": "r²SCAN, PBEsol, RPBE and optB86b-vdW put the migration barrier from 0.98 to 1.04 eV, a spread of 6% of r²SCAN's value."}, "rates": {"about": "Each is log₁₀ of a rate in s⁻¹, as ν exp(−E/kT) with that functional's energy. ν is 8.3 THz, the frequency in a sine-shaped well of the limiting hop's r²SCAN height, length and mass. That leaves out the entropy and the number of equivalent hops, which can add two or more decades, and an error of 0.1 eV is 0.75 decades at 400 °C.", "one pair's passages over the highest saddle": {"100 °C": {"r²SCAN": -1.1, "PBEsol": -0.9, "RPBE": -0.3, "optB86b-vdW": -0.3}, "400 °C": {"r²SCAN": 5.1, "PBEsol": 5.3, "RPBE": 5.6, "optB86b-vdW": 5.6}, "800 °C": {"r²SCAN": 8.0, "PBEsol": 8.1, "RPBE": 8.3, "optB86b-vdW": 8.3}}}, "the lowest form, in r²SCAN": {"form": "The guest is on a site of Si, 0.26 Å from its centre. Empty site: Si (2.4 Å from the guest).", "guest's nearest atoms' distances, Å": {"Rh": [2.54, 2.54, 2.57, 2.61, 2.62, 2.81], "Si": [2.65, 2.79, 3.22]}, "guest's Bader charge, e": 1.58, "guest's Bader volume, Å³": 5.4, "guest's moment, μB": 0.0, "relaxation volume, Å³": 0.9, "atoms around the guest (x y z from it, Å)": "Rh -0.93 -1.45 1.86; Rh -0.89 0.30 -2.36; Rh 1.96 0.24 -1.64; Rh -0.98 1.75 1.67; Rh 1.88 -1.44 1.10; Si -1.95 1.68 -0.63; Si 0.08 -2.78 0.10; Rh 1.86 1.83 1.06; Si 0.11 3.22 0.10; Si 0.81 -1.29 -3.09"}, "the highest saddle, in r²SCAN": {"on a hop in which": "an atom of Si moves 1.6 Å", "that atom's nearest atoms' distances, Å": {"Rh": [2.29, 2.35, 2.41, 2.42, 2.84], "Mg": [2.46], "Si": [2.92]}, "guest's nearest atoms' distances, Å": {"Rh": [2.44, 2.49, 2.57, 2.58, 2.65, 2.66], "Si": [2.46, 2.9, 3.08]}, "guest's Bader charge, e": 1.57, "guest's Bader volume, Å³": 5.1, "guest's moment, μB": 0.0, "relaxation volume, Å³": 2.5, "atoms around the guest (x y z from it, Å)": "Rh 1.68 0.12 -1.77; Si -2.36 0.61 -0.27; Rh 1.59 -1.63 1.02; Rh -1.26 -1.47 1.68; Rh 1.56 1.79 1.00; Rh -1.29 1.64 1.64; Rh -1.24 0.12 -2.34; Si -0.24 -2.89 -0.01; Si -0.25 3.07 -0.02; Si 0.48 -1.40 -3.17"}, "path": {"about": "Energies here are r²SCAN's with the quicker settings, over form A, which is the lowest with the final ones. These hops can be repeated without end, and each round advances the guest by 1.55 Å along [0 1 0] on average.", "forms": {"A": {"energy, eV": 0.0, "form": "The guest is on a site of Si, 0.26 Å from its centre. Empty site: Si (2.4 Å from the guest)."}, "B": {"energy, eV": 0.89, "form": "The guest is on a site of Si, 0.26 Å from its centre. Empty or shared sites: Si (2.9 Å from the guest), Si (2.9 Å from the guest). An atom of Si (2.4 Å from the guest) lies off the sites, 2.31 Å from an atom of Rh."}}, "hops": [{"from": "A", "to": "B", "in which": "an atom of Si moves 1.6 Å", "top, eV": 1.02}, {"from": "B", "to": "A", "in which": "an atom of Si moves 1.6 Å", "top, eV": 1.02}, {"from": "A", "to": "A", "in which": "the guest moves 2.2 Å", "top, eV": 0.45}]}, "run_times": ["r²SCAN relaxation of the perfect supercell, in our DFT code (96 atoms): 36 s on 16 vCPUs (AMD EPYC).", "r²SCAN single points at the full cutoff, on the fine mesh with a search for lower electronic states, and on the coarse mesh, in our DFT code, 10 runs (95 to 96 atoms): 32 to 94 s each on one H100.", "single points in PBEsol, RPBE, optB86b-vdW, in our DFT code, 4 runs (95 to 96 atoms): 8 to 31 s each on one H100.", "relaxations of a reference crystal or molecule in each functional, in our DFT code, 8 runs (1 to 8 atoms): 6 to 69 s each on 8 vCPUs (AMD EPYC).", "a search for forms and paths with the learned potential PET-OMat-S 1.0, which only proposes structures (95 atoms): 786 s on 8 vCPUs (AMD EPYC).", "a stretch of the search for the lowest path, which is many r²SCAN relaxations and elastic bands, in our DFT code (95 atoms): 196 s on one H100.", "a search for single sites' forms with the learned potential PET-OMat-S 1.0, which only proposes structures, 2 runs (95 to 96 atoms): 35 to 235 s each on 4 vCPUs (AMD EPYC).", "r²SCAN relaxations of one site, in our DFT code, 2 runs (95 to 96 atoms): 58 to 111 s each on 8 vCPUs (AMD EPYC, AMD EPYC 9755)."]}